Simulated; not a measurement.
{"material": "amorphous Sb₃₆Ge₃₁Se₃₃", "family": "infrared chalcogenide glasses", "design": {"base": "Ge", "second": "Se", "second_percent": 33, "third": "Sb", "third_percent": 36, "fourth": null, "fourth_percent": 0}, "nominal_atomic_percent": {"Ge": 31.0, "Sb": 36.0, "Se": 33.0}, "method": "A learned potential (a NEP) cooled 6 melts of about 100 atoms (starting temperature 1200 K) at 0.7 K/ps, under 0.3 GPa, and another, PET-MAD, annealed them. r²SCAN+rVV10 then relaxed each glass's atoms and volume at 0 K. The melts were cooled under a load, which was chosen to bring six trial glasses near their measured densities. So fast a quench leaves more disorder than a real glass has, and the composition may really crystallise or unmix. The cells were relaxed in r²SCAN+rVV10 at one k-point, without spin, first by VASP and then more tightly by our DFT code, which moved a cell's atoms by up to 0.70 Å. The density, the neighbours, the spectrum and HSE06's levels are our DFT code's, of the cells as it left them. The moduli, the formation energy and any dielectric constant are VASP's, of the cells as VASP had left them. A cell counts as relaxed if no force is over 0.15 eV/Å. A learned potential proposes how the ions follow a strain or a field, and directions in which it slides are pinned. That can leave one cell's modulus a fifth too high. The moduli are Voigt's averages, an upper bound. Neighbours are counted within 0.4 Å of the sum of their covalent radii but not across four-membered rings, and their means are over the atoms. The mean bond length averages each kind of bond's median. The formation energy is from the elements' crystals and molecules, whose runs had their own cutoff and k-meshes, with no correction. The electrons' responses are plain r²SCAN's. The spectrum is our DFT code's, of independent electrons on a 2×2×2 mesh, with the empty bands raised by HSE06's shift. Tauc's line is fitted where α is 100,000 to 400,000 per cm. The index is at 1550 nm, from that spectrum alone. The index leaves out the defects' absorption, below the Tauc gap or under 0.25 eV in r²SCAN. A nearly gapless cell's index can be a fifth from the others'. The gap between a cell's HSE06 levels is left out where its gap at Γ in r²SCAN+rVV10 is under 0.25 eV, as such a cell may have a lower state with spin. In plain r²SCAN the mean gap of the cells whose HSE06 gaps are given is 0.42 eV at Γ, but 0.09 eV on the spectrum's mesh, so a gap at Γ can overstate a cell's band gap.", "check_against_measurements": {"summary": "Against measurements on chalcogenide films and glasses, this method's mean error, and its root-mean-square error in a change, were: density 3% low and 4% (32 cases, and 1 with no value); Young's modulus 14% low and 20% (32 cases); index 7% high and 11% (18 cases); dielectric constant κ 4% high and 24% (8 cases, and 2 with no value); Tauc gap 22% low and 29% (27 cases). Over amorphous materials of all sorts, they were 1% high and 2% for 50 bond lengths, and 1% high and 13% for 53 coordination numbers. Between like materials the Tauc gap did no better than predicting no change. There were too few cases to judge dielectric constant κ. No formation energy or thermal conductivity was compared. The check didn't have our DFT code's relaxation, spectra and levels, so the errors with those are untested.", "properties": {"density": {"bar": "met", "least_change_taken_as_resolved": "10%"}, "Young's modulus": {"bar": "missed, with an error in a change of 20%, against a bar of 13% and 44% for predicting no change", "least_change_taken_as_resolved": "22%"}, "refractive index": {"bar": "missed, with an error in a change of 11%, against a bar of 3.5% and 22% for predicting no change", "least_change_taken_as_resolved": "13%"}, "mean bond length": {"bar": "missed, with an error in a change of 2.7% among films, against a bar of 2% and 22% for predicting no change", "least_change_taken_as_resolved": "4%"}, "mean coordination number": {"bar": "missed, with an error in a change of 13% (15% among films), against a bar of 10% and 69% for predicting no change", "least_change_taken_as_resolved": "17%"}}, "failed": {"Tauc gap, between like materials": "an error in a change of 29%, against a bar of 9% and 24% for predicting no change"}}, "density_g_per_cm3": {"mean": 5.358, "standard_error": 0.03, "cells": 6}, "youngs_modulus_gpa": null, "refractive_index": null, "tauc_gap_ev": null, "mean_coordination": {"mean": 3.067, "standard_error": 0.018, "cells": 6}, "mean_bond_length_angstrom": {"mean": 2.623, "standard_error": 0.006, "cells": 6}, "formation_energy_ev_per_atom": {"mean": -0.022, "standard_error": 0.003, "cells": 6}, "reuss_lower_bound_on_youngs_modulus_gpa": null, "neighbours": {"Ge": {"Ge": {"number": 0.978, "median_distance_angstrom": 2.505}, "Sb": {"number": 1.258, "median_distance_angstrom": 2.707}, "Se": {"number": 1.613, "median_distance_angstrom": 2.432}}, "Sb": {"Ge": {"number": 1.083, "median_distance_angstrom": 2.707}, "Sb": {"number": 1.509, "median_distance_angstrom": 2.906}, "Se": {"number": 0.611, "median_distance_angstrom": 2.637}}, "Se": {"Ge": {"number": 1.515, "median_distance_angstrom": 2.432}, "Sb": {"number": 0.667, "median_distance_angstrom": 2.637}}}, "spectrum": {"note": "Near and below the gap it includes the defect states that so fast a quench leaves. There one cell's transition can dominate, and so coarse a mesh can exaggerate it. Points that those lowest transitions dominate are left out.", "photon_energy_ev": [0.8, 1.3, 1.8, 2.3, 2.8, 3.3], "epsilon_2": [10.205, 10.341, 13.195, 15.008, 15.86, 15.587]}, "each_cells_hse06_gap_between_levels_at_gamma_ev": [0.708, 0.633, null, 0.489, 0.568, null], "hse06_shift_of_the_spectrum_ev": 0.239, "each_cells_refractive_index": null, "notes_on_the_results": {"why_null": "Values of refractive_index, each_cells_refractive_index and tauc_gap_ev that aren't known to be sound are left out. Values of youngs_modulus_gpa and reuss_lower_bound_on_youngs_modulus_gpa that aren't known to be sound are left out.", "remarks": ["Cell 1 gave no response to a field. As VASP had left it, its Born charges missed their sum rule by over 0.1 e an atom, as a stalled run's can, and it is left out.", "Cell 2 gave no response to a field. As VASP had left it, its ε∞ was very uneven or far too large, as a level in the gap can make it, and is left out.", "Cell 3 gave no response to a field. As VASP had left it, its gap in r²SCAN is under 0.25 eV, which is too narrow for a finite field.", "Cell 4 gave no response to a field. As VASP had left it, its gap in r²SCAN is under 0.25 eV, which is too narrow for a finite field.", "HSE06's highest filled and lowest empty levels at Γ may be a defect's.", "HSE06's shift is how much further apart it puts the six levels on each side of the gap, on average, than r²SCAN does.", "Tauc's line is fitted to the cells' mean r²SCAN spectrum of independent electrons, raised by HSE06's shift, where α is 100,000 to 400,000 cm⁻¹.", "The cells that have a spectrum have a mean density of 5.358 g/cm³."]}, "run_times": ["melt and quench on a learned NEP in LAMMPS, and an anneal on PET-MAD-S 1.6, 6 runs (100 atoms): 1,100 to 1,967 s each on 4 vCPUs (AMD EPYC).", "r²SCAN+rVV10 relaxation in our DFT code, 6 runs (100 atoms): 71 to 171 s each on 8 vCPUs (AMD EPYC, Intel Xeon).", "r²SCAN optical spectrum and HSE06 levels in our DFT code, 6 runs (100 atoms): 107 to 235 s each on 16 vCPUs (AMD EPYC)."]}